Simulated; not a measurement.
{"formula": "ScHf3Ni2", "space_group": "Pmc2_1", "property": "Bader charges", "method": {"name": "r²SCAN, with Bader's analysis of the density", "program": "our DFT code", "known_error": "In our tests on over 100 crystals, our DFT code's and VASP's mean charges of an element differed by 0.01 e in the median, and by about 0.3 e at most, in perchlorates, where our DFT code's match a calculation with all the electrons."}, "notes": ["Sites are numbered by element in the order of the structure's list, and are given only where an element's atoms differ by 0.05 e or more.", "A Bader charge is not an oxidation state: in a salt it's usually smaller, and in an alloy it also counts how the atoms share the space.", "Our own script averages the atoms' charges, and gives any maximum of the density on a bond between two like atoms of a non-metal or metalloid to those atoms.", "Electrons between the atoms, as in an electride, count as an atom's unless the density has a maximum there.", "The values leave out spin–orbit coupling."], "values": {"mean_charges_e": {"Sc": 1.43, "Hf": 1.06, "Ni": -2.31}, "charges_of_unlike_sites_e": {"Hf1": 1.07, "Hf2": 1.02, "Hf3": 1.11, "Ni1": -2.27, "Ni2": -2.35}, "mean_basin_volumes_Å3": {"Sc": 11.9, "Hf": 16.9, "Ni": 23.3}}, "structure": {"cell": {"a": 4.465, "b": 7.745, "c": 6.326}, "sites": [["Sc", "2a", 0, 0.0742, 0], ["Hf", "2a", 0, 0.3337, 0.3644], ["Hf", "2b", 0.5, 0.1621, 0.6672], ["Hf", "2b", 0.5, 0.4261, 0.0286], ["Ni", "2a", 0, 0.3435, 0.7608], ["Ni", "2b", 0.5, 0.1635, 0.2704]], "relaxed_in": "r²SCAN", "starting_structure": "a calculated one from the Alexandria database"}, "ground_state": {"method": "r²SCAN", "program": "our DFT code", "energy_above_hull_meV_per_atom": 5, "magnetic_order": "none"}, "run_times": {"this_property": ["Our DFT code, r²SCAN single point with Bader charges (12 atoms, 420 k-points): 72 s on 16 vCPUs (Intel Xeon)."]}}